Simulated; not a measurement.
{"title": "Selective deposition: Mo(CO)₆ [hexacarbonylmolybdenum] on a layer of the inhibitor Et₂S [diethyl sulfide] on bare W(110)", "layer": {"each_molecule_binds_by": "Et₂S → C₂H₅S* + C₂H₅*", "molecules_in_the_full_cell": 4, "molecules_per_nm2": 2.7, "note": "The layer is taken as given here, whether or not it would form and last at a process's temperature."}, "notation": "A star marks what is bound to the surface, and an inhibitor's group is written as its formula in square brackets.", "series": [{"series": "Selective deposition: Mo(CO)₆ [hexacarbonylmolybdenum] on a layer of Et₂S [diethyl sulfide] on each surface", "what_changes": "the surface"}, {"series": "Selective deposition: each precursor on a layer of Et₂S [diethyl sulfide] on bare W(110)", "what_changes": "the precursor"}, {"series": "Selective deposition: Mo(CO)₆ [hexacarbonylmolybdenum] on a layer of each inhibitor on bare W(110)", "what_changes": "the inhibitor"}], "method": {"slab": "The slab was cut from the bulk crystal, with 4 atomic layers. The lowest 2 are held at the bulk's places. Its pattern was then repeated in a wider cell. Learned potentials proposed the layer's packing. For this record DFT relaxed all but the 42 held atoms of the slab's 144 (W₈₄C₁₆H₄₀S₄), in a periodic cell of 12.94 by 12.94 Å at 118° (1.48 nm²) that is 30 Å high. Those atoms and that height are the full layer's.", "dft": "Plane-wave PAW DFT, with a cutoff of 540 eV (around which the plane waves fade out), a 2×2 mesh of k-points shifted from Γ by 0.5 and 0.5 of a step, Gaussian smearing of 0.2 eV and a dipole correction. Each gas is one molecule in a box, at the same cutoff. Structures were converged on r²SCAN+rVV10's own forces, to 0.05 eV/Å, or at worst 0.1, unless a doubt says otherwise, by our optimiser, in which a learned potential only chooses the next point. Each energy is then a single point with a search for lower electronic states, magnetic ones included. The values in optB88-vdW and rev-vdW-DF2 are such single points on r²SCAN+rVV10's structures, and not those methods' own minima or saddles. The values on a finer k-mesh are single points on the same structures.", "search": "The structures were proposed by the potential PET-MAD (PET-MAD-S 1.6, learned from r²SCAN without spin), with D3(BJ) added. For binding, the whole precursor was dropped on the layer from up to 32 starts, and the lowest were briefly annealed with the layer. A reaction's own start counts as bound too, unless the potential's way in to it has a hump that would hinder it. A lower start behind such a hump is noted, or listed as a reaction if it binds by over 1.8 eV. Each search's energies count from the lowest, in DFT, of a few forms of the layer alone, among them any lower one that it had itself made. These reactions were searched, unless a note says otherwise: the sort that is fastest on the clean face and up to two others, at the roomiest places that the layer leaves, and the likeliest of a few sorts of attack on the inhibitor. For each, the precursor was lowered into the layer from up to 32 starts, held with its bonds half made, and annealed. The lowest structures were climbed to saddles, or scanned along those bonds. Where the top was low, the precursor was also drawn back out by stages, to look for a higher point on its way in. DFT then converged the best path's top and its products, but didn't follow the path between them. A saddle has a negative curvature in DFT along the reacting bonds, and may have soft unstable motions besides. Where none was reached, the top is a structure that springs held, without the springs' energy, which can lie above or below the true saddle. Where the way in has a top too, the values are for the one whose free energy at 500 K is estimated to be higher, and each rate takes whichever is higher by its own method and temperature. On one way in or more, any CO or NO that lay side-on on its own metal, clear of the surface, was straightened and relaxed again. A second learned potential also annealed some of the best structures, and its structure is used where DFT found that clearly lower. A lower pose or path, or another reaction altogether, may exist.", "states": "All of these are r²SCAN+rVV10's, unless a key names another method. An atom's number is its place in the cell, and a bonded neighbour is any atom within about 1.3 times the sum of the covalent radii, which at a saddle can be a mere contact. Energies count from the surface before the step, with any arriving gas far away. The dipole is the whole cell's, and is positive where its positive end is on top. The room above a site is the mean distance to the inhibitors' nearest heavy atom from points 1.5, 3 and 4.5 Å above it, each counted up to 6 Å. Positions are those of the precursor and the atoms that hold it, with the vacuum along +z.", "rates": "Rates are by transition-state theory, from each named method's energies on r²SCAN+rVV10's structures, with a value for each temperature. The spread is the range of the methods' logarithms. rev-vdW-DF2 and optB88-vdW are close kin, so their agreement shows little. Gases are ideal, with their translation, rigid rotation, symmetry number and spin. Estimated vibrations come from a rule of ours, which turns a gas's rigid motions into soft vibrations and is fitted to calculated ones, so their prefactors are only typical ones. On 919 calculated states, most of them outside that fit, it misses the free energy's thermal part by 12% on average (about 13-fold in a rate at 280 °C), and by far more with bulky ligands, so it's shifted to match a like calculated state where there is one. For a bulky precursor that is bonded or reacting on an insulator's layer, that shift instead comes from fits of ours to how tightly its structure is held, made on about 4,000 calculated states. With each face left out in turn, they miss those states' thermal part by 5% on average (about threefold in a rate at 250 °C). They're less sure in the most crowded states, and at a top that is no saddle. On a conductor's layer the same fits are used, and are less sure, since they were made on insulators. They're corrected there by half of their mean miss on the clean face, for that precursor or else for others. Every site is taken to cover 0.2 nm², to match the calculated one, to ignore its neighbours and to trap each molecule that strikes it while it's empty. Desorption follows from that by detailed balance. “At once” marks a constant over kT/h, about 10¹³ s⁻¹, where this theory fails and no spread is given. A reaction's rate is how fast an unreacted site is converted for good, if that were its only reaction. A product can fall back until its by-product leaves, or until a further step uses it up, which is assumed to take a second. Only the time that a site spends unreacted is counted, so a rate can exceed that step's. The rate includes the wait for a molecule, so it can't exceed the collisions, and methods that all reach that limit may still differ on the barrier. Tunnelling, other conformers and a weakly bound molecule's free gliding are left out, so the spread isn't the whole error. These are single steps on an ideal face, and not rates of growth."}, "known_errors": ["This method's transition states missed our check against measurements: r²SCAN+rVV10 put 18 of 19, mostly of small molecules on silicon and metals, lower against the gas than experiments do, and was off by 0.38 eV on average (76% of their mean size, or 3.7 decades in a rate at 250 °C), and rev-vdW-DF2 by 0.30 eV (59%). A second check judged r²SCAN+rVV10's mean errors by pass marks that we fixed beforehand. Its measurements are mostly of small molecules, and its desorptions mostly of weakly bound ones, near 200 K. The 55 free-energy barriers to desorption from metals were 22% off, mostly too high, which passes, but is no better than guessing one value for all (rev-vdW-DF2 was 30% off, mostly too low, and misses). Without Au and Ag r²SCAN+rVV10's error is 32%, which would miss. The 31 on bare oxides and graphite were 18% off, which passes (rev-vdW-DF2 was 29% off, and misses). The 20 prefactors of desorption were 1.5 decades off, mostly too high, which only just passes, but is no better than guessing one value for all. The 16 free-energy barriers to a first reaction on metals were 26% off, mostly too low, which misses (rev-vdW-DF2 was 26% off, mostly too low, and misses). The 14 free-energy barriers to a layer's decomposition on metals were 51% off, mostly too high, which misses, and is no better than guessing one value for all (rev-vdW-DF2 was 50% off, and misses). The worst was four times too high, in a perfect layer that left its fragments no free site, and 3 more layers gave no value. The 10 chances that a precursor reacts at a collision were 4.2 decades off, too high in 8, which misses, and is no better than guessing one value for all (rev-vdW-DF2 was 4.0 decades off, too high in 8, and misses). About half of those references are our estimates from the dose that saturates a face, whereas the calculation is for its best site. The 12 chances that H₂ or CH₄ reacts at a collision with a metal were 1.6 decades off, too high in 12, which passes (rev-vdW-DF2 was 1.0 decades off, too high in 10, and passes). The 43 full layers' densities were 27% off, which misses. On metals the outcome was right for 42 of 43 molecules that react on heating, and 18 of 27 that leave whole, which misses. Another 5 of its slowest cases hadn't ended. No rate was checked for a precursor of Mo, Ru or Hf, on a native oxide, or for any precursor on a layer.", "The layer is one packing in a small periodic cell, on an ideal slab, and a missing molecule repeats in every cell. A real layer has a range of gaps, and boundaries and dirt, and can spread aside to make room. A co-reactant can also change it, as by hydrolysing a silane's remaining ligands. So these numbers don't say whether a real film grows. No barrier in a layer has been checked against a measurement.", "Forty cases on layers were searched again, from another seed and with twice the effort. In r²SCAN+rVV10, 76 bound states moved by 0.06 eV on average (5% of the binding), and three were lower by 0.2 to 0.9 eV. 126 reactions' tops moved by 0.15 eV (13% of their mean distance from the gas's level): 12 were lower by 0.2 to 1.3 eV, and 14 higher by 0.2 to 1.0. So the fastest rate at 250 °C moved over a hundredfold on 17 of 75 faces. Both searches share their potentials and their rules for sites, and can miss the same path.", "Outside the rates, energies are electronic ones, extrapolated to no smearing, with no zero-point, thermal or entropy terms and no spin–orbit coupling. They hold for this slab and coverage, and the slab's size wasn't varied for this case.", "These are calculated steps on ideal slabs, and no forecast of whether or where a film grows, even where the methods agree. A rule that we built on such steps called 22 of 50 published cases of selective deposition rightly (44%), where always saying “no selectivity” gets 25."], "on_the_full_layer": {"the_layer_alone": {"room_above_the_roomiest_site_Å": 2.0, "work_function_eV": 2.77, "dipole_e_Å": 1.87}, "binding": {"value": {"quantity": "adsorption energy of the whole precursor, which is negative where it binds", "eV": {"r²SCAN+rVV10": -0.48, "optB88-vdW": -0.61, "rev-vdW-DF2": -0.4, "r²SCAN+rVV10 on a finer k-mesh": -0.48}, "agreement": "The slab's 3 methods with dispersion agree on the sign, and span 0.21 eV, or 44% of r²SCAN+rVV10's value."}, "held_by": "no bond or hydrogen bond, going by distances", "shortest_distances_Å": {"its O to an inhibitor's H": 2.64}, "height_of_its_Mo_above_the_undisturbed_layer's_highest_heavy_atom_Å": 2.7, "bader_charge_of_the_bound_molecule_e": -0.09}, "reactions": [{"sort": "scission of its Mo–CO bond", "equation": "Mo(CO)₆ → Mo(CO)₅* + CO*"}], "not_searched": ["No further reaction was searched, since in the learned potential the precursor reacts freely with the face itself."], "rates": {"celsius": [150, 250, 350], "gas_pressure_Pa": 10, "log10_collisions_with_a_site_per_second": [4.2, 4.2, 4.1], "the_whole_molecule": {"vibrations": "estimated", "entropy_of_adsorption_J_per_mol_K_at_250_C_and_1_bar": -162, "desorption": {"log10_prefactor_per_second_at_250_C": 16.4, "arrhenius_activation_energy_eV_at_250_C": {"r²SCAN+rVV10": 0.37, "optB88-vdW": 0.49}, "log10_rate_constant_per_second": {"r²SCAN+rVV10": [12.0, 12.9, "at once"], "rev-vdW-DF2": ["at once", "at once", "at once"], "optB88-vdW": [10.5, 11.7, 12.4]}}, "log10_share_of_sites_taken_if_it_did_not_react": {"r²SCAN+rVV10": [-7.8, -8.7, -9.3], "rev-vdW-DF2": [-8.8, -9.5, -10.0], "optB88-vdW": [-6.3, -7.5, -8.3], "spread": [2.5, 2.0, 1.7]}}, "reactions": [{"equation": "Mo(CO)₆ → Mo(CO)₅* + CO*"}]}}, "on_the_layer_with_one_molecule_missing": {"the_layer_alone": {"room_above_the_roomiest_site_Å": 3.4, "work_function_eV": 2.73, "dipole_e_Å": 1.9}, "binding": {"doubts": ["Some of these results are doubtful; see the notes after them."], "value": {"quantity": "adsorption energy of the whole precursor, which is negative where it binds", "eV": {"r²SCAN+rVV10": -4.16, "optB88-vdW": -3.71, "rev-vdW-DF2": -3.78, "r²SCAN+rVV10 on a finer k-mesh": -4.03}, "agreement": "The slab's 3 methods with dispersion agree on the sign, and span 0.45 eV, or 11% of r²SCAN+rVV10's value."}, "held_by": "bonding of its O to the face's W, bonding of its C to the face's W and bonding of its Mo to the face's W", "shortest_distances_Å": {"its C to the face's W": 2.14, "its O to the face's W": 2.01}, "height_of_its_Mo_above_the_undisturbed_layer's_highest_heavy_atom_Å": -1.7, "bader_charge_of_the_bound_molecule_e": -3.94, "notes_on_the_results": {"doubts": ["It counts as whole here, but has taken so much charge from the surface that it has all but reacted.", "The search moved inhibitors by up to 1.5 Å across the face, and the energies include that. No barrier to those moves was calculated, so the layer may block more than this shows."]}}, "reactions": [{"sort": "scission of its Mo–CO bond", "equation": "Mo(CO)₆ → Mo(CO)₅* + CO*", "outcome": "Its products didn't keep their bonds as DFT relaxed them."}], "not_searched": ["No further reaction was searched, since in the learned potential the precursor reacts freely with the face itself."], "note_on_the_rates": "The bound precursor hardly leaves at these temperatures, so its metal is taken up however slowly it then reacts.", "rates": {"celsius": [150, 250, 350], "gas_pressure_Pa": 10, "log10_collisions_with_a_site_per_second": [4.2, 4.2, 4.1], "the_whole_molecule": {"vibrations": "estimated", "entropy_of_adsorption_J_per_mol_K_at_250_C_and_1_bar": -239, "desorption": {"log10_prefactor_per_second_at_250_C": 20.4, "arrhenius_activation_energy_eV_at_250_C": {"r²SCAN+rVV10": 4.1, "rev-vdW-DF2": 3.72, "optB88-vdW": 3.65}, "log10_rate_constant_per_second": {"r²SCAN+rVV10": [-28.4, -19.1, -12.8], "rev-vdW-DF2": [-23.9, -15.4, -9.7], "optB88-vdW": [-23.1, -14.8, -9.1], "spread": [5.3, 4.3, 3.7]}}, "log10_share_of_sites_taken_if_it_did_not_react": {"r²SCAN+rVV10": [0.0, 0.0, 0.0], "rev-vdW-DF2": [0.0, 0.0, 0.0], "optB88-vdW": [0.0, 0.0, 0.0], "spread": [0.0, 0.0, 0.0]}}}, "notes_on_the_results": {"doubts": ["No reaction with lasting products was found, which doesn't show that there is none."]}}, "run_times": ["annealing of the layer with the learned potential PET-MAD and D3(BJ), 2 runs (129 to 144 atoms): 657 to 815 s each on 16 vCPUs (AMD EPYC).", "search for the precursor's poses on the layer with the learned potential PET-MAD and D3(BJ), 2 runs (142 to 157 atoms): 735 to 920 s each on 16 vCPUs (AMD EPYC).", "search for the precursor's reaction in the layer with the learned potential PET-MAD and D3(BJ), 3 runs (142 to 157 atoms): 3,672 to 4,903 s each on 16 vCPUs (AMD EPYC).", "r²SCAN+rVV10 relaxation of a molecule in the DFT code, with the learned potential PET-MAD choosing the steps (13 atoms): 85 s on 8 vCPUs (AMD EPYC).", "r²SCAN+rVV10 single point of a molecule in the DFT code, with a search for lower electronic states, 2 runs (13 atoms): 46 to 60 s each on 8 vCPUs (AMD EPYC).", "r²SCAN+rVV10 relaxation, with the learned potential PET-MAD choosing the steps, 10 runs (129 to 157 atoms): 79 to 1,420 s each on 16 vCPUs (AMD EPYC, Intel Xeon).", "anneals by molecular dynamics, and relaxations with a learned potential, and not DFT, 2 runs (142 to 157 atoms): 126 to 167 s each on one shared H100.", "r²SCAN+rVV10 single point, with a search for lower electronic states, 6 runs (129 to 157 atoms): 958 to 3,127 s each on 16 vCPUs (AMD EPYC, Intel Xeon).", "r²SCAN+rVV10 held relaxation, with the learned potential PET-MAD choosing the steps, 2 runs (157 atoms): 850 to 1,298 s each on 16 vCPUs (Intel Xeon).", "rev-vdW-DF2 single point, with a search for lower electronic states, 6 runs (129 to 157 atoms): 447 to 2,587 s each on 16 vCPUs (AMD EPYC, Intel Xeon).", "optB88-vdW single point, with a search for lower electronic states, 6 runs (129 to 157 atoms): 612 to 1,938 s each on 16 vCPUs (AMD EPYC, Intel Xeon).", "r²SCAN+rVV10 single point, with a search for lower electronic states, 5 runs (129 to 157 atoms): 1,062 to 6,440 s each on 32 vCPUs (Intel Xeon).", "rev-vdW-DF2 single point of a molecule in the DFT code, with a search for lower electronic states (13 atoms): 25 s on 8 vCPUs (AMD EPYC).", "optB88-vdW single point of a molecule in the DFT code, with a search for lower electronic states (13 atoms): 25 s on 8 vCPUs (AMD EPYC).", "a run of the DFT code that needed more memory (157 atoms): 1,130 s on 32 vCPUs (AMD EPYC).", "r²SCAN+rVV10 single point, with a search for lower electronic states (157 atoms): 2,204 s on 60 vCPUs (Intel Xeon)."]}